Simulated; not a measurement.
{"formula": "Zr5AgSb3", "space_group": "P6_3/mcm", "property": "surface energy and work function", "of": {"face": "(1 0 -1 1)", "terminations": ["Ag, with Zr at 0.13 Å beneath it as cut", "Zr, with Sb at 0.47 Å beneath it as cut"]}, "method": {"name": "r²SCAN on a slab", "program": "dft", "known_error": "In our r²SCAN tests, work functions were 0.2 eV too low on average and up to 0.7 (37 faces of 16 crystals), and five elements' mean surface energies within 21% of measurement; compounds' are untested."}, "notes": ["The surface stress is rough: in our test on one face of a metal, it went from 0.8 to 1.9 N/m with the mesh and the thickness.", "The cut breaks 19.2 Zr–Sb (2.97 to 3.09 Å), 9.6 Zr–Zr (2.94 to 3.49 Å), 6.0 Zr–Ag (2.84 Å) and 1.2 Ag–Ag (2.94 Å) bonds per nm², for the two new faces together.", "The slab's two sides differ, so its energy and stress are their means, and any pair of numbers is in the order of the terminations.", "The slab is bare and stoichiometric. A learned potential (PET-OMat) chose its cut and starting positions, from which r²SCAN relaxed it, with its middle held. A reconstruction may have been missed, and no other thickness was tried.", "The values leave out spin–orbit coupling."], "caution": "Some of these results are doubtful; see the notes after them.", "structure": {"cell": {"a": 8.707, "c": 5.882}, "sites": [["Zr", "4d", "1/3", "2/3", 0], ["Zr", "6g", 0.2789, 0, 0.25], ["Ag", "2b", 0, 0, 0], ["Sb", "6g", 0.6201, 0, 0.25]], "relaxed_in": "r²SCAN", "starting_structure": "a calculated one from the Materials Project", "slab": {"atoms": 54, "thickness_A": 13.9, "surface_cell": {"a": 8.71, "b": 10.51, "gamma": 65.5}}}, "values": {"mean_surface_energy_J_per_m2": 1.42, "work_function_eV": [3.66, 3.62], "mean_tensile_surface_stress_averaged_over_directions_N_per_m": 2.3, "outer_atoms_move_out_from_slab_middle_A": [{"Ag": 0.26}, {"Zr": -0.41}]}, "ground_state": {"method": "r²SCAN", "program": "dft", "energy_above_hull_meV_per_atom": 0, "magnetic_order": "none"}, "notes_on_the_results": {"notes": ["Relaxing moves Ag atoms by up to 1.1 Å, so the values are of a face that has rearranged, and may no longer end as it was cut.", "Another cut of this face gives 1.41 J/m²."]}, "run_times": {"this_property": ["The learned potential PET-OMat, first guess at the structure, which DFT may not use (18 atoms): 9 s on 4 vCPUs (Intel Xeon).", "The learned potential PET-OMat, screening and relaxations of candidate slabs, 3 runs (at most 112 atoms): from 58 s (1 face) to 3.6 min (12 faces) on 16 vCPUs (AMD EPYC), summing to 6.4 min.", "r²SCAN relaxation in a fixed cell, 5 runs (cell with vacuum): from 27 s (36 atoms, 35 k-points, 5 steps) to 15 min (108 atoms, 12 k-points, 8 steps) on 16 vCPUs, summing to 22 min.", "r²SCAN single point, 10 runs: from 13 s (18 atoms, 588 k-points) to 4.1 min (36 atoms, 336 k-points) on 16 vCPUs, summing to 17 min.", "Together these used 12 vCPU-hours.", "These runs were for 5 cuts of its faces together."]}}